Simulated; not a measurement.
{"formula": "CsTiCl3", "space_group": "C2/m", "property": "orbital make-up of the electronic states", "method": {"name": "r²SCAN+U+rVV10 (U = 1.4 eV on Ti), with Löwdin's projections of the states", "program": "our DFT code", "known_error": "In our tests on eleven compounds of Cr to Ni, VASP's U, which acts on other orbitals than our DFT code's, gave the d states 1 to 9 points more of the valence edge, in one made the lowest empty state another band's, and moved the d states' centre up by up to 0.4 eV and the anion's p down by up to 0.6 in the five where those were compared, while another choice of orbitals often changes a share by 10 to 60% of itself."}, "notes": ["Our DFT code projects the states on free atoms' orbitals, made orthogonal by Löwdin's method, and our own script averages over energy, so counts and shares are approximate.", "A shell's centre is the mean energy of the middle 80% of its filled states, over all its element's atoms, and its marks are the means around their 10% and 90% points. Its count includes its share of the bonds, so a formally empty shell has one too.", "Energies are from the valence-band top, and states are counted down to −17 eV. A shell may have gaps between its marks, so its centre is a mean and needn't be a level. Weight in a distant band can pull a mark far out, and the centre too.", "The U lowers the filled states of the shell that it acts on and raises the empty ones, so these figures depend on its size.", "The shares of the highest filled and the lowest empty state are means over any states that are degenerate with them. Those within 0.3 eV can differ, since a flatter band nearby can outweigh that state.", "The rest of the states lies in shells that aren't named, such as most elements' outer s, or in no orbital, as between the atoms. Most metals' empty p shells aren't projected on, so their neighbours' counts and shares take in part of that weight.", "The empty d shell of Cs isn't projected on, so the other atoms' shares take in part of that weight.", "These states are calculated without spin–orbit coupling, which would split Cs 5p.", "The remaining notes are on the crystal's structure and ground state.", "In our tests on five chlorides and bromides, the gap in r²SCAN with a U was up to 1.5 eV too narrow.", "r²SCAN+U+rVV10 can choose the wrong magnetic order, or give one to a crystal that really has none.", "With a U, an order of the d orbitals can distort a crystal far more than it really does."], "caution": "The crystal's structure or ground state is in some doubt; see the notes after the results.", "structure": {"cell": {"a": 12.568, "b": 7.193, "c": 12.31, "beta": 90.12}, "sites": [["Cs", "4i", 0.333, 0, 0.1226], ["Cs", "4i", 0.3334, 0, 0.6267], ["Ti", "2a", 0, 0, 0], ["Ti", "2c", 0, 0, 0.5], ["Ti", "4i", 0.0004, 0, 0.2523], ["Cl", "4i", 0.1614, 0, 0.8741], ["Cl", "4i", 0.1628, 0, 0.3766], ["Cl", "8j", 0.0802, 0.2442, 0.1276], ["Cl", "8j", 0.0802, 0.2445, 0.6245]], "relaxed_in": "r²SCAN+U+rVV10 (U = 1.4 eV on Ti)", "starting_structure": "a calculated one from the Materials Project"}, "values": {"filled_shells": {"Cs 5p": {"electrons_per_atom": 6.0, "centre_eV": -8.97, "lower_mark_eV": -9.1, "upper_mark_eV": -8.7}, "Ti 3d": {"electrons_per_atom": 2.7, "centre_eV": -1.71, "lower_mark_eV": -6.4, "upper_mark_eV": -0.1}, "Cl 3p": {"electrons_per_atom": 5.6, "centre_eV": -4.46, "lower_mark_eV": -5.6, "upper_mark_eV": -3.6}}, "shares_within_0.3_eV_of_the_valence_band_top_percent": {"Ti 3d": 88, "Cl 3p": 10, "the rest": 2}, "shares_within_0.3_eV_of_the_conduction_band_bottom_percent": {"Ti 3d": 90, "Cl 3p": 6, "the rest": 4}, "shares_of_the_highest_filled_state_percent": {"Ti 3d": 87, "Cl 3p": 11, "the rest": 2}, "shares_of_the_lowest_empty_state_percent": {"Ti 3d": 88, "Cl 3p": 6, "the rest": 7}}, "ground_state": {"method": "r²SCAN+U+rVV10", "program": "our DFT code", "energy_above_hull_meV_per_atom": 0, "magnetic_order": "antiferromagnetic"}, "notes_on_the_results": {"notes": ["The highest energy at which Cs 5p holds most of the states is −8.86 eV, and the next band begins 2.45 eV above that.", "The remaining notes are on the crystal's structure and ground state.", "The crystal's relaxation began in space group P6_3/mmc with 10 atoms in the primitive cell, and didn't keep that symmetry.", "The electrons with a U may settle in several states, and this is the lowest that a search found in this cell."]}, "run_times": {"this_property": ["Our DFT code, r²SCAN+U+rVV10 single point with density of states (40 atoms, 36 k-points, 200-point k-mesh for the density of states, spin-polarised): 6.7 min on 16 vCPUs (AMD EPYC)."]}}